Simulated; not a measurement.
{"formula": "ScNbO4", "space_group": "I4_1/a", "property": "effective masses", "method": {"name": "r²SCAN without spin–orbit coupling or phonons, as the bare bands' conductivity masses, averaged over each edge's carriers at 300 K", "program": "The DFT code and BoltzTraP2 26.3.1", "known_error": "In our tests against HSE06 with spin–orbit coupling, r²SCAN's mean masses were 8% off for the electrons of 12 semiconductors and 13% off for the holes of nine, which were mostly too light."}, "notes": ["A carrier's mass is the harmonic mean over directions.", "The distance to the next band is the least at one k-point, among the states within 0.1 eV of the edge.", "Coordinates of k are in the reciprocal axes of the conventional cell.", "The remaining notes are on the crystal's structure and ground state.", "In a wide-gap oxide of Ti, V, Nb, Ta, Mo or W, the gap in r²SCAN is typically 0 to 15% below the measured edge of absorption, by our tests."], "structure": {"origin_choice": 2, "cell": {"a": 4.997, "c": 10.503}, "sites": [["Sc", "4a", 0, 0.25, 0.125], ["Nb", "4b", 0, 0.25, 0.625], ["O", "16f", 0.2002, 0.0056, 0.2838]], "relaxed_in": "r²SCAN", "starting_structure": "a guess, made by putting other elements into another crystal's structure, and relaxing or resizing it with learned potentials"}, "values": {"electron_mass_mₑ": 2.5, "electron_masses_by_direction_mₑ": {"in the ab plane": 1.7, "along c": 46}, "electron_density_of_states_mass_mₑ": 8.2, "effective_density_of_conduction_states_at_300_K_per_cm3": 5.9e+20, "conduction_bottom_at": "near k = (0.55, 0.44, 0.03)", "distance_to_the_next_conduction_band_eV": 0.0, "hole_mass_mₑ": 2.5, "hole_masses_by_direction_mₑ": {"in the ab plane": 2.2, "along c": 3.3}, "hole_density_of_states_mass_mₑ": 4.4, "effective_density_of_valence_states_at_300_K_per_cm3": 2.3e+20, "valence_top_at": "zone-boundary point k = (0, 0, 1)", "distance_to_the_next_valence_band_eV": 0.0}, "ground_state": {"method": "r²SCAN", "program": "dft", "energy_above_hull_meV_per_atom": 30, "magnetic_order": "none"}, "notes_on_the_results": {"notes": ["Two bands meet at the valence top.", "The remaining notes are on the crystal's structure and ground state.", "The crystal lies 30 meV per atom above another structure of this formula, one from the Materials Project in space group P2/c."]}, "run_times": {"this_property": ["r²SCAN single point with band energies, 3 runs (12 atoms, 75 k-points): from 8 s (bands at 67 k-points) to 15 s (bands at 74 k-points) on 4 vCPUs (AMD EPYC), summing to 31 s.", "r²SCAN single point with band energies, 4 runs (12 atoms, 75 k-points): from 10 s (bands at 285 k-points) to 16 s (bands at 320 k-points) on 16 vCPUs (AMD EPYC), summing to 49 s.", "BoltzTraP2, band interpolation and Boltzmann transport (12 atoms, 6 bands, 646 irreducible k-points): 29 s on 4 vCPUs (Intel Xeon).", "Together these used 17 vCPU-minutes."]}}